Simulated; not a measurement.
{"formula": "BaP2S6", "space_group": "C2/c", "property": "band gap", "method": {"name": "HSE06, without phonons or spin–orbit coupling, but for the values that name the coupling", "program": "dft", "known_error": "In our tests on 150 semiconductors to which it gave 1 to 4 eV, HSE06 missed the measured gap by 0.3 eV on average, and was up to about 1 eV too narrow in ionic ones."}, "notes": ["HSE06's band edges were sought on its k-mesh, at points where the ground state's bands lie at or near their edges, and where its own levels pointed to a narrower gap. So a place that symmetry doesn't fix is usually taken from those bands, and is only rough.", "Coordinates of k are in the reciprocal axes of the conventional cell."], "structure": {"cell": {"a": 12.05, "b": 13.77, "c": 5.678, "beta": 99.83}, "sites": [["Ba", "4e", 0, 0.1369, 0.25], ["P", "8f", 0.2044, 0.4257, 0.1773], ["S", "8f", 0.1262, 0.0804, 0.7825], ["S", "8f", 0.1239, 0.3123, 0.0284], ["S", "8f", 0.1455, 0.4405, 0.506]], "relaxed_in": "r²SCAN+rVV10", "starting_structure": "a calculated one from the Alexandria database"}, "values": {"band_gap_eV": 3.08, "gap_type": "indirect", "valence_top_at": "Γ", "conduction_bottom_at": "near k = (0.52, 0, 0.41)", "least_direct_gap_eV": 3.32, "least_direct_gap_at": "zone-boundary point k = (0, 1, 0)", "band_gap_with_spin_orbit_eV": 3.08}, "ground_state": {"method": "r²SCAN+rVV10", "program": "dft", "energy_above_hull_meV_per_atom": 82, "band_gap_eV": 2.38, "magnetic_order": "none"}, "notes_on_the_results": {"notes": ["Spin–orbit coupling doesn't change the gap in r²SCAN on this structure, and so is taken not to change HSE06's."]}, "run_times": {"this_property": ["HSE06 single point with band energies (18 atoms, 24 k-points, bands at 4 k-points): 20 s on 16 vCPUs (AMD EPYC).", "r²SCAN single point (18 atoms, 24 k-points): 12 s on 4 vCPUs (AMD EPYC).", "r²SCAN single point (18 atoms, 90 k-points): 7 s on 16 vCPUs (AMD EPYC).", "r²SCAN single point with band energies, 3 runs (18 atoms, 24 k-points): from 8 s (bands at 34 k-points) to 13 s (bands at 79 k-points) on 16 vCPUs (AMD EPYC), summing to 32 s.", "r²SCAN+SOC single point with band energies (18 atoms, 24 k-points, with a search for the band edges over many further k-points): 16 s on 16 vCPUs (AMD EPYC).", "Together these used 21 vCPU-minutes.", "Of these, the runs added for a study of the band edges with spin–orbit coupling (methods run: r²SCAN, r²SCAN+SOC) used 15 vCPU-minutes.", "A calculation may also rest on runs that weren't added for it."]}}